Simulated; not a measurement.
{"formula": "K2TaPN4", "space_group": "I-4", "property": "electric field gradients and quadrupole couplings", "method": {"name": "r²SCAN", "program": "dft", "known_error": "In our tests on 74 crystals, 83 quadrupole couplings of various elements lay typically 10% from the measured ones, and within 25% four times in five, though small ones can be far off."}, "notes": ["The gradients are for atoms at rest. Vzz is the tensor's principal value of largest size. A coupling is the size of eQVzz/h, for the isotope's tabulated quadrupole moment Q (Stone, IAEA, INDC(NDS)-0833, 2021). A site's number counts its element's sites in the structure's order.", "Spin–orbit coupling is left out, which can move the gradients at and beside Ta. In our tests it moved some heavy elements' by next to nothing, and Bi's in Bi₂Se₃ by over half.", "The remaining notes are on the crystal's structure and ground state.", "The gap in r²SCAN is typically 20 to 30% too narrow, by our tests."], "structure": {"cell": {"a": 5.626, "c": 8.03}, "sites": [["K", "2a", 0, 0, 0], ["K", "2c", 0, 0.5, 0.25], ["Ta", "2b", 0, 0, 0.5], ["P", "2d", 0, 0.5, 0.75], ["N", "8g", 0.0723, 0.2722, 0.6341]], "relaxed_in": "r²SCAN", "starting_structure": "a calculated one from the Open Quantum Materials Database"}, "values": {"sites": {"K1": {"Vzz_1e21_V_per_m2": 1.2, "asymmetry": 0.0, "isotope": "39K", "quadrupole_coupling_size_MHz": 1.75, "highest_NQR_line_MHz": 0.874}, "K2": {"Vzz_1e21_V_per_m2": 0.99, "asymmetry": 0.0, "isotope": "39K", "quadrupole_coupling_size_MHz": 1.45, "highest_NQR_line_MHz": 0.724}, "Ta": {"Vzz_1e21_V_per_m2": 1.02, "asymmetry": 0.0, "isotope": "181Ta", "quadrupole_coupling_size_MHz": 77.9, "highest_NQR_line_MHz": 16.7}, "P": {"Vzz_1e21_V_per_m2": 0.041, "asymmetry": 0.0}, "N": {"Vzz_1e21_V_per_m2": 2.55, "asymmetry": 0.27, "Vzz_axis": "towards a neighbouring P", "isotope": "14N", "quadrupole_coupling_size_MHz": 1.26, "highest_NQR_line_MHz": 1.03}}}, "ground_state": {"method": "r²SCAN", "program": "dft", "energy_above_hull_meV_per_atom": 0, "magnetic_order": "none"}, "notes_on_the_results": {"notes": ["By Löwdin's projections, N's p orbital along the axis of Vzz holds 1.36 electrons, and the two across it 1.57 each on average. These counts move charge from anions to cations, so they compare only between sites with like neighbours, and to about 0.03 electron. In our tests such counts followed large changes of a gradient, but not always those of about 10%."]}, "run_times": {"this_property": ["r²SCAN single point with electric field gradients (8 atoms, 300 k-points): 19 s on 4 vCPUs (Intel Xeon).", "r²SCAN single point (8 atoms, 300 k-points): 14 s on 4 vCPUs (Intel Xeon).", "Together these used 2.2 vCPU-minutes."]}}